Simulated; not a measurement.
{"formula": "NbVCAs", "space_group": "P6_3mc", "property": "relaxed structure and formation energy", "method": {"name": "r²SCAN", "program": "dft", "known_error": "On compounds other than oxides and halides in our tests, it missed measured formation enthalpies by 0.06 eV per atom and volumes by 1.6% on average. Its competing phases and elements may have used any of our builds. Put on one zero, their energies agreed within 0.13 meV per atom in nine of ten, but about one magnetic run in fifty ended in another state."}, "notes": ["A learned potential took the relaxation's first steps, and DFT finished it. No distortion of lower symmetry was looked for, except any that an order of spins or orbitals brings, so the crystal may be unstable against one.", "The hull is built from a list of measured and predicted phases of these elements, in the same method. Most of those were relaxed by a learned potential and then loosely by DFT, which in a few left the potential's cell as it was.", "In our tests the cohesive energies of 22 transition metals missed by 0.4 eV per atom on average, and a compound carries its elements' errors in proportion.", "The states at the Fermi level are averaged over about 0.1 eV.", "The formation energy is relative to bcc Nb, bcc V, graphite and black As (not its usual form).", "Our list of phases has no other structure of this formula, so none was compared."], "values": {"formation_energy_eV_per_atom": -0.663, "energy_above_hull_meV_per_atom": 44, "cohesive_energy_eV_per_atom": 6.06, "band_gap_eV": 0.0, "states_at_fermi_level_per_eV_per_atom": 0.45, "unenhanced_sommerfeld_coefficient_mJ_per_K2_per_mol_of_atoms": 1.07, "density_g_per_cm3": 7.32, "volume_Å3_per_atom": 13.08, "magnetic_order": "none", "dimensions_of_bonding": 3, "is_polar": true, "nearest_neighbours_Å": {"V–C": 2.1, "Nb–C": 2.21, "V–As": 2.54}, "neighbours": {"Nb": "3 C at 2.21 Å, 3 As at 2.66 Å, 3 V at 2.85 Å and 6 Nb at 3.24 Å [NbC₃As₃ octahedron, angles 75 to 95°]", "V": "3 C at 2.10 Å, 3 As at 2.54 Å, 3 Nb at 2.85 Å and 6 V at 3.24 Å [VC₃As₃ octahedron, angles 79 to 101°]", "C": "3 V at 2.10 Å and 3 Nb at 2.21 Å", "As": "3 V at 2.54 Å and 3 Nb at 2.66 Å"}, "lowest_mixture_of_other_formulas": [{"formula": "Nb3CAs2", "space_group": "P6_3/mmc", "share_of_atoms": 0.429, "formation_energy_eV_per_atom": -0.782, "structure_is_from": "our own calculations"}, {"formula": "V6C5", "space_group": "P3_112", "share_of_atoms": 0.393, "formation_energy_eV_per_atom": -0.662, "structure_is_from": "the Materials Project"}, {"formula": "NbAs2", "space_group": "C2/m", "share_of_atoms": 0.107, "formation_energy_eV_per_atom": -0.608, "structure_is_from": "the Materials Project"}, {"formula": "VAs", "space_group": "Cmcm", "share_of_atoms": 0.071, "formation_energy_eV_per_atom": -0.658, "structure_is_from": "the Materials Project"}], "energy_above_that_mixture_meV_per_atom": 44}, "structure": {"cell": {"a": 3.237, "c": 11.537}, "sites": [["Nb", "2b", "1/3", "2/3", 0], ["V", "2b", "1/3", "2/3", 0.3139], ["C", "2a", 0, 0, 0.3977], ["As", "2b", "1/3", "2/3", 0.6646]], "relaxed_in": "r²SCAN", "before_relaxation": {"source": "a calculated one from the Open Quantum Materials Database", "space_group": "P6_3mc", "cell": {"a": 3.233, "c": 11.69}, "sites": [["Nb", "2b", "1/3", "2/3", 0], ["V", "2b", "1/3", "2/3", 0.3142], ["C", "2a", 0, 0, 0.3972], ["As", "2b", "1/3", "2/3", 0.6654]]}}, "notes_on_the_results": {"notes": ["Through its 3 C and 3 As, Nb shares a face with 1 V, edges with 6 Nb and 3 V, and corners with 9 V. Through its 3 C and 3 As, V shares a face with 1 Nb, edges with 3 Nb and 6 V, and corners with 9 Nb.", "No lower state came from starting with parallel or opposed spins."]}, "run_times": {"relaxation_and_ground_state": ["The learned potential PET-OMat, first guess at the structure, which DFT may not use (8 atoms): 7 s on 4 vCPUs (Intel Xeon).", "r²SCAN single point, 9 runs (8 atoms): from 7 s (363 k-points, light settings) to 18 s (363 k-points, spin-polarised, light settings) on 4 vCPUs (AMD EPYC), summing to 1.8 min.", "r²SCAN single point, 3 runs (16 atoms, spin-polarised, light settings): from 13 s (242 k-points) to 23 s (216 k-points) on 16 vCPUs (AMD EPYC), summing to 55 s.", "r²SCAN relaxation (8 atoms, 576 k-points, 5 steps): 23 s on 4 vCPUs (AMD EPYC).", "r²SCAN single point with band energies (8 atoms, 576 k-points, bands at 184 k-points): 31 s on 4 vCPUs (AMD EPYC).", "Together these used 26 vCPU-minutes."]}}